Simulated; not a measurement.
{"formula": "Nd2Ti2O5S2", "space_group": "I4/mmm", "property": "point defect", "of": {"defect": "Nd vacancy"}, "method": {"name": "HSE06 supercell at one k-point, with the atoms held where r²SCAN left them after a search in PBEsol, and corrected for its size", "program": "VASP 6.6.1, with our DFT code for the band gap and the permittivities, and pydefect 0.10.1 for the correction"}, "notes": ["Charges from +1 to −3 were calculated, in a supercell of 99 atoms whose images lie 11.5 Å apart. There, at one mean-value k-point, away from Γ, VASP relaxed 28 defect structures with PBEsol, and then, with r²SCAN, the best at each charge that the defect held. A relaxation stops, often at its first step in the second functional, once it is predicted to gain under 4 meV more in the first or 8 meV in the second, and that gain is counted. One that runs out of steps may have up to 50 meV left. The size correction (after Kumagai and Oba) uses a static permittivity of 24 to 117 by axis.", "At a charge of −1 or above, the vacancy's holes can bond the anions around it in many ways. So further starting structures brought those anions together, or moved one towards the empty site. The most promising new structures, if any, were also relaxed in r²SCAN, and count where it finds them clearly lower. A still lower one isn't ruled out.", "Only the nearest neighbours are listed, so longer bonds may be left out.", "The remaining notes are on the crystal's structure and ground state.", "Nd is calculated as trivalent, with its 4f electrons held in the core, so their moment and levels are left out. Its PAW file is pslibrary's, regenerated with an added f projector that was set by agreement with VASP.", "The gap in r²SCAN is typically 20 to 30% too narrow, by our tests."], "caution": "Some of these results are doubtful; see the notes after them.", "structure": {"cell": {"a": 3.847, "c": 23.306}, "sites": [["Nd", "4e", 0, 0, 0.3349], ["Ti", "4e", 0, 0, 0.0769], ["O", "2a", 0, 0, 0], ["O", "8g", 0, 0.5, 0.0958], ["S", "4e", 0, 0, 0.2032]], "relaxed_in": "r²SCAN", "starting_structure": "a measured one from the Crystallography Open Database"}, "values": {"host_band_gap_eV": 2.03, "stable_charges": null, "transition_levels": [{"charges": "+1/-3", "above_valence_band_eV": null, "below_conduction_band_eV": null}]}, "ground_state": {"method": "r²SCAN", "program": "our DFT code", "energy_above_hull_meV_per_atom": 0, "magnetic_order_without_4f_moments": "none"}, "notes_on_the_results": {"notes": ["VASP then ran HSE06 on four of the defect's structures and on the perfect cell, with the atoms held. Those are the states that were stable in r²SCAN or might become so, and the hybrid hasn't tested any other charge. The valence-band top is the perfect cell's highest level, moved by r²SCAN's step from its k-point to the true top, and the gap of 2.0 eV is HSE06's by our DFT code. The 4f electrons of Nd are held in the core, so any band edge, level or trapping that they would bring is left out.", "As the Fermi level rises through the gap, the defect's charge seems to go from +1 to −3. (+1/−3) isn't settled: at a charge of 0, its electron might trap itself in so polar a crystal, and no distortion that would trap it was calculated. Whatever that state's energy, the charges +1 and −1 cross 1.13 eV above the valence-band top and 0.90 eV below the conduction-band bottom, so the donor level is at least that deep. The charge of −3 may not be stable at all, since the state at a charge of 0 may lie lower.", "Counting from the valence-band top, the study from r²SCAN's energies, in the same gap, has (+1/−3) unsettled at 0.85 eV.", "At a charge of −3, its 4 nearest O (at first 2.51 Å away) move about 0.2 Å outwards, and its 4 nearest S (at first 2.86 Å away) move about 0.05 Å inwards. At a charge of +1, one S atom nearby moves 2.2 Å towards the site, and then has 2 S at 2.08 Å.", "These further numbers aren't settled. By HSE06's own states, at +1, −1, −2 and −3, (+1/−3) lies 0.94 eV above the valence-band top."], "on_the_method": {"known_error": "This sort of defect wasn't checked systematically, but donors' levels deeper than 0.1 eV were 0.3 eV from measured ones on average, and anion vacancies' 0.5 eV."}}, "run_times": {"this_property": ["Our DFT code, r²SCAN single point (11 atoms, 49 k-points): 8 s on 4 vCPUs (Intel Xeon).", "Our DFT code, HSE06 single point with band energies (11 atoms, 147 k-points, bands at 2 k-points): 2.1 min on 16 vCPUs (Intel Xeon).", "Our DFT code, r²SCAN single point with band energies (11 atoms, 144 k-points, bands at 4 k-points): 9 s on 4 vCPUs (Intel Xeon).", "Our DFT code, r²SCAN DFPT Γ-point phonons, permittivity and Born charges with their ground state (11 atoms, 128 k-points, 512-point k-mesh for the field's response in a reduced basis, 1,536-point k-mesh for the sum of the electric susceptibility): 11 min on 16 vCPUs (AMD EPYC).", "pydefect, finite-size charge corrections, 42 runs: 2 to 8 s each on 4 vCPUs, summing to 2.3 min.", "Its runs, timed or not, include those on the perfect crystal, and the semilocal search for the defect's structures."]}}